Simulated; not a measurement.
{"formula": "La5InSe8", "space_group": "I-4", "property": "relaxed structure and formation energy", "method": {"name": "r²SCAN+rVV10", "program": "dft", "known_error": "On compounds with a large volume per atom in our tests, it missed measured formation enthalpies by 0.06 eV per atom and volumes by 1.7% on average. Its competing phases and elements may have used one too. Put on one zero, their energies agreed within 0.13 meV per atom in nine of ten, but about one magnetic run in fifty ended in another state."}, "notes": ["A learned potential took the relaxation's first steps, and DFT finished it. No distortion of lower symmetry was looked for, except any that an order of spins or orbitals brings, so the crystal may be unstable against one.", "The hull is built from a list of measured and predicted phases of these elements, in the same method. Most of those were relaxed by a learned potential and then loosely by DFT, which in a few left the potential's cell as it was.", "A label such as La1 counts that element's sites, in the structure's order.", "The formation energy is relative to double hcp La, fcc In and trigonal Se.", "Our list of phases has no other structure of this formula, so none was compared."], "caution": "Some of these results are doubtful; see the notes after them.", "values": {"formation_energy_eV_per_atom": -2.135, "energy_above_hull_meV_per_atom": 16, "cohesive_energy_eV_per_atom": 5.38, "band_gap_eV": 0.93, "gap_is_direct": false, "least_direct_gap_eV": 1.29, "density_g_per_cm3": 6.33, "volume_Å3_per_atom": 26.99, "magnetic_order": "none", "dimensions_of_bonding": 3, "is_polar": false, "nearest_neighbours_Å": {"La–Se": 3.01, "In–Se": 3.16}, "neighbours": {"La1": "8 Se (4 at 3.05 and 4 at 3.19 Å)", "La2": "8 Se at 3.01 to 3.33 Å", "In": "8 Se (4 at 3.16 and 4 at 3.33 Å)", "Se1": "5 La at 3.01 to 3.33 Å and 1 In at 3.33 Å", "Se2": "5 La at 3.04 to 3.23 Å and 1 In at 3.16 Å"}, "lowest_mixture_of_other_formulas": [{"formula": "La2Se3", "space_group": "Pnma", "share_of_atoms": 0.893, "formation_energy_eV_per_atom": -2.356, "structure_is_by_analogy": true}, {"formula": "InSe", "space_group": "R3m", "share_of_atoms": 0.071, "formation_energy_eV_per_atom": -0.654, "structure_is_from": "the Materials Project"}, {"formula": "In", "share_of_atoms": 0.036}], "energy_above_that_mixture_meV_per_atom": 16}, "structure": {"cell": {"a": 9.14, "c": 9.047}, "sites": [["La", "2a", 0, 0, 0], ["La", "8g", 0.1323, 0.248, 0.6203], ["In", "2c", 0, 0.5, 0.25], ["Se", "8g", 0.075, 0.3196, 0.9396], ["Se", "8g", 0.0769, 0.1666, 0.2998]], "relaxed_in": "r²SCAN+rVV10", "before_relaxation": {"source": "a guess, made by putting other elements into another crystal's structure, and relaxing or resizing it with learned potentials", "space_group": "I-4", "cell": {"a": 9.189, "c": 9.087}, "sites": [["La", "2a", 0, 0, 0], ["La", "8g", 0.1316, 0.2487, 0.6198], ["In", "2c", 0, 0.5, 0.25], ["Se", "8g", 0.0722, 0.3171, 0.9385], ["Se", "8g", 0.0754, 0.1691, 0.3026]]}}, "notes_on_the_results": {"notes": ["Through its 8 Se, La1 shares faces with 8 La, edges with 4 In, and corners with 8 La. Through its 8 Se, La2 shares faces with 6 La and 2 In, edges with 4 La, and corners with 6 La and 2 In. Through its 8 Se, In shares faces with 8 La, edges with 4 La, and corners with 8 La.", "The relaxed crystal is itself among the listed phases, one built by analogy with a form of TlLa₅Se₈.", "No moments survive from a start with parallel spins.", "The band gap is indirect, from the zone-boundary point k = (0.5, 0.5, 0) to Γ. The least direct gap lies at a point near k = (0.46, 0.43, 0). Here k is in the reciprocal axes of the conventional cell.", "At its size, the gap in r²SCAN+rVV10 is typically 20 to 40% too narrow, by our tests, and can be under half the real one."]}, "run_times": {"relaxation_and_ground_state": ["The learned potential PET-MAD, first guess at the structure, which DFT may not use (14 atoms): 11 s on 4 vCPUs (Intel Xeon).", "r²SCAN+rVV10 single point (14 atoms, 3×3×3 k-mesh, spin-polarised): 28 s on 4 vCPUs (AMD EPYC).", "r²SCAN+rVV10 relaxation, 2 runs (14 atoms): 13 s (96 k-points, 2 steps) and 16 s (3×3×3 k-mesh, 6 steps) on 16 vCPUs (AMD EPYC).", "r²SCAN+rVV10 single point with band energies, 2 runs (14 atoms, 4×4×4 k-mesh): 12 s (bands at 15 k-points) and 24 s (bands at 54 k-points) on 16 vCPUs (AMD EPYC).", "r²SCAN+rVV10 single point with band energies (14 atoms, 4×4×4 k-mesh, bands at 8 k-points): 29 s on 4 vCPUs (AMD EPYC).", "Together these used 22 vCPU-minutes."]}}